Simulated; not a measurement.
{"property": "adsorption energy", "adsorbate": "Co(CO)3(NO)", "adsorbate_name": "tricarbonyl(nitrosyl)cobalt", "adsorbate_formula": "C3CoNO4", "surface": "bare RuAl(110)", "series": ["Adsorption of compounds of Co on bare RuAl(110), changing the ligands", "Adsorption of Co(CO)3(NO) on bare silicides and aluminides, changing the compound"], "definition": "The energy of the slab with one adsorbate, less those of the relaxed clean slab and the free adsorbate, so that a negative one means binding. It has no zero-point, thermal or spin–orbit term.", "method": "Plane-wave PAW DFT, with a dipole correction and Gaussian smearing of 0.2 eV, extrapolated to none. r²SCAN+rVV10 relaxed the slabs at a cutoff of 570 eV with a shifted 2×2 mesh, and their energies are single points with a Γ-centred 3×3 mesh. rev-vdW-DF2 and vdW-DF2 each relaxed the lowest structure and its references again, with no search of its own (so a looser form may be lower in it) and with the slab scaled to its own lattice, at 510 eV (570 for vdW-DF2). The free adsorbate is in a box, at Γ with 0.01 eV of smearing, relaxed from a conformer that the learned potential OrbMol chose. The DFT code's cutoffs are the middle of a smooth edge, and its single points have its search for lower electronic states. The slab's runs have no spin, though r²SCAN+rVV10 would lower the clean one's free energy at this smearing by 0.04 eV by making it magnetic, which is probably an artefact.", "slab": "The slab was cut from the bulk crystal, with 4 atomic layers. The lowest 2 are held at the bulk's places. Its cell has 32 Ru and 32 Al, and one adsorbate on one side, which is 1.00 per nm².", "search": "The learned potential PET-MAD with D3 and another learned potential proposed poses from 240 starts and 48 further moves. DFT took a few steps in 13 trials, and went on to relax 7. The search was for the whole molecule, and didn't look for its reactions, whose products may lie much lower. Starts were put in contact, so a barrier may lie between the gas and a structure here.", "known_errors": "Against 16 measured energies of NH₃ and small organic molecules on Cu, Ag, Au and Pt, r²SCAN+rVV10 failed our check. It missed them by 0.22 eV on average (31% of their mean), always binding too strongly, and changes between like cases by 0.22 eV (42%). The other methods' errors in the energies were 11% in rev-vdW-DF2, 34% in vdW-DF2 and 55% in RPBE (4 cases). None of those adsorbates had Co. Against the RPA on its own structures, on Cu, Ru, Mo and TiN, r²SCAN+rVV10 bound molecules more strongly by 0.42 eV on average (44%, in 38 cases), and atoms and radicals by 0.45 eV (12%, in 17). rev-vdW-DF2 did so by 21% and 13%. In 70 random cases, two searches that were at least as thorough as this one differed by over 0.05 eV in five (by up to 1.2 eV, or about 50%), and in a sixth only one of them found a minimum with the molecule whole. So a lower structure is missed in a few per cent or more. In 25 cases, 1.3 to 2 times the area moved the energy by 0.02 eV on average (1%), and 0.19 at most. On ten metallic faces two more held layers moved CO's and O's energies by 0.06 eV on average (2%), and by 0.13 at most.", "adsorption_energy_eV": {"r²SCAN+rVV10": -4.09, "rev-vdW-DF2": -3.53, "vdW-DF2": null}, "why_null": {"vdW-DF2": "It didn't keep this form in that functional. It is split into C2CoNO3 (bonded to the surface's Al and Ru) and CO (bonded to the surface's Ru). Within the adsorbate 1 Co–C bond opened."}, "agreement": "The 2 functionals agree on the sign. They span 0.56 eV, or 14% of r²SCAN+rVV10's value.", "lower_product_from_another_start": {"about": "So in r²SCAN+rVV10 the whole adsorbate is at best metastable. The barrier to this wasn't calculated and may be high, and other products may lie lower.", "binding": "It is split into C2CoNO3 (bonded to the surface's Al and Ru) and CO (bonded to the surface's Ru). Within the adsorbate 1 Co–C bond opened.", "energy_from_the_same_zero_eV": {"r²SCAN+rVV10": -4.69, "rev-vdW-DF2": -4.25, "vdW-DF2": null}, "why_null": {"vdW-DF2": "It didn't keep this form in that functional. It is split into CCoNO2 (bonded to the surface's Al and Ru) and 2 × CO (bonded to the surface's Ru). Within the adsorbate 2 Co–C bonds opened."}}, "log10_of_the_desorption_rate_per_s": {"about": "Only an estimate, which takes the binding energy for the barrier. Its prefactor of 1e16 per second is assumed, and could be off by two or three powers of ten. Each 0.1 eV of error in the energy is about another, and r²SCAN+rVV10 mostly binds too strongly, so the true rate is probably higher, and may lie outside the range. A reaction may come first.", "150 °C": {"r²SCAN+rVV10": -33, "range_over_the_functionals": [-33, -26]}, "300 °C": {"r²SCAN+rVV10": -20, "range_over_the_functionals": [-20, -15]}}, "in_r²SCAN+rVV10": {"geometry": {"about": "A bond here is a distance within 0.4 Å of the sum of two covalent radii, or 0.3 Å with H.", "binding": "Its N is bonded to 1 Al and 2 Ru of the surface; its Co is bonded to 2 Al and 1 Ru of the surface; 2 of its C are each bonded to 1 Al and 2 Ru of the surface; 3 of its O are each bonded to 1 Ru of the surface.", "bonds_to_the_surface": {"adsorbate N (which had bonds to 1 Co and 1 O) to surface Ru": {"ang": [1.98, 2.21], "bond_index_ICOBI": [0.61, 0.29]}, "adsorbate Co (which had bonds to 3 C and 1 N) to surface Ru": {"ang": [2.57], "bond_index_ICOBI": [0.22]}, "adsorbate C (which had bonds to 1 Co and 1 O) to surface Ru": {"ang": [2.07, 2.11, 2.22, 2.23], "bond_index_ICOBI": [0.55, 0.51, 0.33, 0.32]}, "adsorbate Co (which had bonds to 3 C and 1 N) to surface Al": {"ang": [2.45, 2.51], "bond_index_ICOBI": [0.15, 0.19]}, "adsorbate O (which had bonds to 1 N) to surface Ru": {"ang": [2.13], "bond_index_ICOBI": [0.38]}, "adsorbate O (which had bonds to 1 C) to surface Ru": {"ang": [2.23, 2.3], "bond_index_ICOBI": [0.29, 0.24]}, "adsorbate N (which had bonds to 1 Co and 1 O) to surface Al": {"ang": [2.12], "bond_index_ICOBI": [0.4]}, "adsorbate C (which had bonds to 1 Co and 1 O) to surface Al": {"ang": [2.25, 2.33], "bond_index_ICOBI": [0.39, 0.31]}}, "height_of_its_lowest_N_over_the_outermost_Al_and_Ru_ang": 1.38, "its_most_changed_bonds_free_and_adsorbed_ang": {"Co–N": [[1.637, 1.916]], "Co–C": [[1.782, 1.933], [1.782, 1.917], [1.782, 1.769]], "N–O": [[1.151, 1.295]]}, "largest_move_in_the_slab_but_for_H_ang": {"Al": 0.2}, "shortest_distance_to_its_periodic_images_ang": 4.89}, "parts_of_the_energy_eV": {"straining_the_slab": 0.59, "straining_the_adsorbate": 3.49, "between_its_periodic_images_without_the_slab": 0.0, "joining_the_two_in_those_shapes": -8.17}, "rVV10's_term_within_the_whole_eV": -0.7, "bader_charges_e": {"net_on_the_adsorbate's_atoms": -2.39, "at_its_closest_bonds_before_and_after": {"adsorbate O (which had bonds to 1 N)": [-0.41, -0.51], "adsorbate Co (which had bonds to 3 C and 1 N)": [0.78, 0.36], "adsorbate O (which had bonds to 1 C)": [-1.18, -1.12], "surface Ru": [-1.84, -1.23]}}, "dipole_of_the_free_adsorbate_debye": 0.54, "work_function_clean_and_covered_eV": [4.82, 5.51], "d_band_centre_of_the_clean_site_from_the_fermi_level_eV": {"Ru": -0.92}, "other_relaxed_structures": [{"binding": "3 of its C are each bonded to 1 Al and 2 Ru of the surface; its Co is bonded to 2 Al and 1 Ru of the surface; 3 of its O are each bonded to 1 Ru of the surface.", "closest_bonds": ["adsorbate C (which had bonds to 1 Co and 1 O) to surface Ru, 1.96 Å", "adsorbate C (which had bonds to 1 Co and 1 O) to surface Ru, 2.03 Å"], "energy_from_the_same_zero_eV": -4.06}, {"binding": "Its N is bonded to 1 Ru of the surface; 2 of its C are each bonded to 1 Al and 2 Ru of the surface; its Co is bonded to 2 Al and 1 Ru of the surface; 2 of its O are each bonded to 1 Ru of the surface.", "closest_bonds": ["adsorbate N (which had bonds to 1 Co and 1 O) to surface Ru, 1.90 Å", "adsorbate C (which had bonds to 1 Co and 1 O) to surface Ru, 2.06 Å"], "energy_from_the_same_zero_eV": -3.88}], "structure": {"about": "In Å, from the slab's nearest atom, with z along the outward normal.", "cell_ang": [[11.907, 0.0, 0.0], [-5.954, 8.42, 0.0], [0.0, 0.0, 27.0]], "adsorbate": ["Co -0.10 -2.28 1.69", "C 1.35 -3.51 1.48", "O 2.27 -4.00 2.14", "C 0.14 -1.99 3.42", "O 0.29 -1.84 4.53", "C -1.40 -3.70 1.49", "O -2.29 -4.14 2.20", "N -1.26 -0.81 1.29", "O -2.16 -0.22 2.01"], "nearest_atoms_of_the_slab": ["Ru 0.00 0.00 0.00", "Ru -0.02 -4.28 0.08", "Al -1.57 -2.19 -0.28", "Ru -2.90 -0.02 0.03", "Ru -2.94 -4.28 0.00", "Ru 2.88 -4.22 0.02", "Al 1.55 -2.02 -0.18", "Al -1.44 -6.41 -0.14", "Al -1.49 2.17 -0.13", "Al 1.49 -6.39 -0.13", "Al -1.48 -0.01 -2.18", "Al 4.44 -2.11 -0.11", "Al -4.43 -2.15 -0.12", "Al -1.50 -4.25 -2.20", "Al 1.50 -4.24 -2.19", "Al -4.50 -6.31 -0.10", "Ru 0.01 -2.13 -2.18"]}}, "as_the_other_functionals_relaxed_it": {"rev-vdW-DF2": {"lattice_longer_by_percent": 0.5, "binding": "Its N is bonded to 1 Al and 2 Ru of the surface; 2 of its C are each bonded to 1 Al and 2 Ru of the surface; its Co is bonded to 2 Al and 1 Ru of the surface; 3 of its O are each bonded to 1 Ru of the surface.", "bond_from_its_N_to_Ru_ang": 1.98}}, "orbital_levels_from_the_vacuum_eV": {"about": "An empty level within 1.2 eV of the vacuum is left out.", "r²SCAN+rVV10": {"free_adsorbate": {"highest_filled": -6.6, "lowest_empty": -3.25}}}, "runs_below": "They are those on the slab with its adsorbate, and any that ran out of memory. The references' had like inputs, and are left out with their warnings. The first steps were stopped after six on purpose, which the DFT code can call a failure.", "run_times": ["relaxations with a learned potential, and not DFT (73 atoms): 45 s on one shared H100.", "search for poses with the learned potential PET-MAD-S 1.6.0 and D3 (73 atoms): 911 s on 16 vCPUs (AMD EPYC).", "r²SCAN+rVV10 first steps from several poses in the DFT code, 4 runs (73 atoms): 232 to 915 s each on 8 vCPUs (AMD EPYC, Intel Xeon).", "r²SCAN+rVV10 relaxation, 5 runs (73 atoms): 77 to 329 s each on 8 vCPUs (AMD EPYC, Intel Xeon).", "r²SCAN+rVV10 single point, 4 runs (73 atoms): 234 to 643 s each on 8 vCPUs (AMD EPYC, Intel Xeon).", "rev-vdW-DF2 relaxation, 2 runs (73 atoms): 244 to 310 s each on 8 vCPUs (AMD EPYC, Intel Xeon).", "rev-vdW-DF2 single point, 2 runs (73 atoms): 85 to 126 s each on 8 vCPUs (AMD EPYC, Intel Xeon).", "vdW-DF2 relaxation, 2 runs (73 atoms): 484 to 1,354 s each on 8 vCPUs (AMD EPYC, Intel Xeon).", "vdW-DF2 single point, 2 runs (73 atoms): 66 to 79 s each on 8 vCPUs (AMD EPYC)."]}